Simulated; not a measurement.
{"material": "amorphous SiO₂/largely crystalline HfO₂ with an oxide layer of 75% Tl and 25% La", "family": "dipole layers between amorphous silica and largely crystalline hafnia", "design": {"dopant": "Tl", "codopant": "La", "share": 25}, "added_cations_1e14_per_cm2": {"La": 1.81, "Tl": 5.44}, "method": "Learned potentials made this structure. NEP89 quenched the two films, and PET-MAD relaxed them, and then, with every mass set to 25 u, melted the middle of the stack at 5000 K, held it at 3200 K for 4.5 ps, cooled it to 1400 K in 9 ps and then to 100 K, and relaxed it. r²SCAN at 500 eV (PAW, Γ point, dipole correction) then relaxed it for up to 12 steps, towards 0.12 eV/Å. Atoms tagged 0 stayed where the potentials put them, and those tagged 2 moved as one body. The undoped stacks' and crystalline oxides' values were calculated beforehand in the DFT code, with the same PAW files. A threshold shift is the vacuum step of a blank, which is the same stack with a layer of HfO₂, less this stack's.", "check_against_measurements": "This method missed its check: for six elements, differences between mean shifts were 0.32 V off, where 0.25 was allowed and predicting no change gives 0.44. That supports a large change's direction, and not its size. The other quantities are unchecked. No measured shift was compared for Tl.", "limits": "There is no silicon channel, gate metal or fixed charge, and the layer was put at the interface by hand. The potentials have no explicit long-range electrostatics. PET-MAD's energies favour large dipoles more than r²SCAN's do, so it probably exaggerates differences between layers. The slab's free faces can set its gap. The melt's height is fixed by an assumed volume for each oxide, which the added thickness mostly repeats.", "note": "This is one small glass. Its step scatters from glass to glass by 0.6 to 1.2 V, depending on the layer, so only the mean of many is a prediction. A state's shares are as the DFT code divides it among the atoms, and another division would give other shares.", "zero_of_the_shifts": "The blank only adds HfO₂ to HfO₂, which should shift nothing, yet its vacuum step lies 0.26 ± 0.05 V from that of the stack with no layer, for an unknown cause. So the zero of these shifts is unsure by about that much, and those from the blank were mostly more negative than the measured ones.", "threshold_shift_of_all_cells_V": {"mean": -1.09, "standard_error": 0.087, "cells": 125, "mean_from_the_stack_with_no_layer": -0.82}, "r2SCAN": {"vacuum_step_hafnia_less_silica_eV": 0.407, "slab_gap_eV": 3.292, "highest_filled_state_shares": {"O": 0.95, "Si": 0.0, "Hf": 0.05, "Tl": 0.01, "La": 0.0}, "lowest_empty_state_shares": {"O": 0.36, "Si": 0.03, "Hf": 0.03, "Tl": 0.57, "La": 0.01}, "threshold_shift_V": -1.777, "largest_force_left_eV_per_angstrom": 0.085, "dopants": {"La": {"effective_coordination_number": 6.63, "oxygen_bond_angstrom": 2.503, "share_of_its_oxygens_on_Si": 0.0, "share_of_its_oxygens_on_Hf": 1.0}, "Tl": {"effective_coordination_number": 3.89, "oxygen_bond_angstrom": 2.63, "share_of_its_oxygens_on_Si": 0.6, "share_of_its_oxygens_on_Hf": 0.7}}, "Si_O_Si_bridges": 43, "oxygens_on_one_Si": 10, "O_O_bonds": 0}, "structure_from_the_learned_potentials": {"cell_angstrom": [10.5, 10.5, 29.0], "elements": "O O Si O O O O Si Si O O Si O O O Si O O Si Si Si O O Si O O O Si O O Si Si O O O O O Si Si O O O Si Si O O Si O O Si O O O O O O O O O Si O Si Si O O O O Si Si O O Si Hf O O O Hf Hf O O O Hf O Hf O Hf Hf O O Hf Hf O O O O Hf O O O O Hf Hf O Hf Hf O O O O O O O O O Hf Hf Hf Hf O O O O O Hf O O Hf O O O O Hf O O O Hf Hf O O O Hf O O O Tl Tl O La Tl La O O Tl O O O Tl Tl", "tags": "10001011101011000110110111110011001110110101000100010101111001010000100011221212111121222222212221121212211211221112122212211111111212221122122111111111111111", "positions_angstrom": [[9.512, 1.748, 11.016], [0.514, 7.755, 7.966], [7.578, 5.099, 6.004], [5.448, 2.96, 7.358], [5.837, 1.701, 10.594], [6.96, 9.418, 5.787], [9.564, 6.742, 12.695], [8.696, 3.028, 11.621], [3.376, 0.1, 9.44], [1.35, 4.02, 5.42], [0.512, 10.378, 16.101], [0.034, 3.964, 6.404], [10.379, 9.813, 10.524], [1.044, 9.926, 12.879], [3.249, 5.728, 5.65], [6.077, 6.374, 8.258], [7.47, 6.648, 5.43], [10.033, 6.195, 9.937], [9.251, 0.407, 10.131], [3.808, 7.034, 6.414], [5.962, 3.343, 10.628], [7.581, 3.5, 10.514], [5.039, 7.69, 5.585], [6.124, 7.262, 14.253], [1.329, 5.813, 11.794], [5.096, 6.636, 15.36], [5.604, 4.432, 11.805], [5.378, 6.02, 11.382], [6.71, 7.757, 7.691], [0.316, 5.029, 7.596], [6.262, 0.357, 9.716], [1.302, 9.664, 11.351], [4.504, 6.445, 7.788], [2.979, 3.756, 7.491], [6.114, 8.86, 14.501], [2.443, 0.256, 10.776], [9.738, 4.259, 11.771], [4.164, 3.02, 8.315], [10.211, 5.79, 11.535], [7.696, 10.381, 10.366], [4.05, 3.232, 5.167], [2.04, 6.141, 9.282], [5.555, 2.891, 5.752], [9.201, 6.78, 14.349], [9.461, 0.794, 8.598], [3.743, 1.508, 8.724], [9.966, 0.881, 7.068], [4.863, 9.979, 9.848], [0.534, 10.145, 6.756], [2.902, 4.169, 5.9], [2.411, 9.718, 8.495], [6.116, 6.292, 9.916], [6.595, 4.036, 5.24], [5.484, 4.62, 17.603], [0.008, 2.388, 6.792], [9.275, 0.102, 18.681], [5.786, 6.933, 12.654], [3.812, 6.324, 11.193], [1.959, 8.217, 10.972], [0.559, 6.25, 8.606], [9.084, 4.483, 5.838], [7.011, 4.5, 17.142], [1.488, 8.949, 7.41], [4.777, 3.8, 9.59], [8.576, 0.774, 6.258], [6.12, 1.372, 5.577], [6.996, 5.216, 7.539], [7.029, 0.372, 6.513], [2.317, 6.653, 10.8], [2.605, 8.134, 6.524], [6.599, 0.377, 8.137], [6.583, 7.89, 6.067], [0.459, 0.628, 19.963], [3.001, 8.993, 20.291], [6.488, 5.541, 23.825], [1.568, 0.293, 22.019], [9.82, 4.393, 16.688], [2.68, 9.04, 22.301], [2.216, 1.909, 14.406], [9.345, 3.792, 21.82], [9.983, 5.562, 15.076], [4.626, 6.498, 17.325], [1.208, 3.781, 16.613], [9.047, 3.788, 19.722], [4.045, 2.043, 23.789], [7.947, 7.245, 18.857], [0.093, 0.29, 23.406], [4.098, 0.294, 21.825], [9.294, 2.043, 23.78], [2.682, 2.043, 22.31], [7.929, 5.54, 22.297], [9.292, 5.546, 23.776], [6.489, 9.036, 23.825], [0.094, 2.478, 19.455], [1.236, 2.041, 23.833], [5.344, 0.287, 23.41], [4.096, 3.79, 21.825], [9.755, 7.84, 18.149], [8.281, 0.165, 15.582], [6.815, 3.788, 22.018], [4.966, 8.367, 20.024], [5.343, 7.288, 23.403], [10.398, 4.912, 18.587], [5.343, 3.789, 23.411], [7.931, 2.04, 22.302], [2.502, 5.602, 20.189], [5.872, 6.926, 18.96], [1.566, 3.791, 22.019], [9.646, 8.165, 15.064], [7.382, 8.9, 20.125], [9.343, 7.29, 21.814], [6.816, 0.289, 22.015], [7.825, 5.922, 17.219], [8.14, 3.576, 17.923], [7.275, 0.378, 19.219], [0.091, 3.791, 23.408], [6.175, 10.171, 16.2], [2.679, 5.543, 22.303], [1.235, 5.543, 23.827], [9.347, 0.295, 21.818], [8.146, 5.598, 20.115], [4.093, 7.288, 21.819], [6.488, 2.037, 23.829], [3.299, 0.009, 18.496], [7.894, 2.059, 20.193], [1.328, 9.892, 18.7], [1.178, 1.765, 15.996], [2.425, 1.52, 20.038], [9.69, 2.548, 15.77], [3.84, 8.179, 18.248], [4.268, 10.234, 16.7], [0.09, 7.29, 23.4], [7.366, 8.925, 17.425], [1.562, 7.291, 22.008], [4.046, 9.039, 23.775], [7.929, 9.04, 22.295], [7.832, 2.088, 14.967], [5.218, 10.264, 19.381], [6.813, 7.29, 22.008], [1.237, 9.038, 23.825], [9.399, 9.47, 16.903], [9.295, 9.041, 23.77], [4.044, 5.543, 23.78], [2.579, 1.652, 17.449], [1.875, 2.635, 12.228], [8.837, 9.767, 13.228], [8.13, 2.558, 13.048], [2.18, 3.71, 18.904], [4.374, 2.851, 15.65], [1.557, 7.315, 19.086], [6.692, 1.132, 17.526], [7.6, 6.616, 14.414], [4.441, 10.462, 13.248], [2.809, 5.856, 17.41], [6.007, 1.212, 14.782], [7.181, 3.854, 15.656], [1.808, 8.768, 14.846], [2.289, 5.351, 14.886]]}, "structure_after_r2SCAN": {"cell_angstrom": [10.5, 10.5, 29.0], "elements": "O O Si O O O O Si Si O O Si O O O Si O O Si Si Si O O Si O O O Si O O Si Si O O O O O Si Si O O O Si Si O O Si O O Si O O O O O O O O O Si O Si Si O O O O Si Si O O Si Hf O O O Hf Hf O O O Hf O Hf O Hf Hf O O Hf Hf O O O O Hf O O O O Hf Hf O Hf Hf O O O O O O O O O Hf Hf Hf Hf O O O O O Hf O O Hf O O O O Hf O O O Hf Hf O O O Hf O O O Tl Tl O La Tl La O O Tl O O O Tl Tl", "tags": "10001011101011000110110111110011001110110101000100010101111001010000100011221212111121222222212221121212211211221112122212211111111212221122122111111111111111", "positions_angstrom": [[9.597, 1.694, 10.974], [0.514, 7.755, 7.966], [7.578, 5.099, 6.004], [5.448, 2.96, 7.358], [5.853, 1.656, 10.594], [6.96, 9.418, 5.787], [9.589, 6.736, 12.548], [8.748, 2.978, 11.516], [3.397, 0.087, 9.435], [1.35, 4.02, 5.42], [0.695, 10.301, 15.794], [0.034, 3.964, 6.404], [10.45, 9.756, 10.436], [1.069, 9.757, 12.829], [3.249, 5.728, 5.65], [6.077, 6.374, 8.258], [7.47, 6.648, 5.43], [10.027, 6.187, 9.887], [9.295, 0.346, 10.12], [3.808, 7.034, 6.414], [6.025, 3.287, 10.59], [7.635, 3.422, 10.381], [5.039, 7.69, 5.585], [6.262, 7.175, 14.111], [1.358, 5.776, 11.716], [5.209, 6.535, 15.172], [5.696, 4.375, 11.769], [5.421, 5.947, 11.332], [6.71, 7.757, 7.691], [0.316, 5.029, 7.596], [6.286, 0.317, 9.719], [1.352, 9.593, 11.3], [4.504, 6.445, 7.788], [2.979, 3.756, 7.491], [6.311, 8.761, 14.349], [2.47, 0.233, 10.771], [9.786, 4.211, 11.662], [4.164, 3.02, 8.315], [10.243, 5.747, 11.458], [7.73, 10.334, 10.33], [4.05, 3.232, 5.167], [2.056, 6.113, 9.229], [5.555, 2.891, 5.752], [9.296, 6.709, 14.202], [9.461, 0.794, 8.598], [3.743, 1.508, 8.724], [9.966, 0.881, 7.068], [4.878, 9.948, 9.81], [0.534, 10.145, 6.756], [2.902, 4.169, 5.9], [2.411, 9.718, 8.495], [6.15, 6.258, 9.883], [6.595, 4.036, 5.24], [5.691, 4.516, 17.43], [0.008, 2.388, 6.792], [9.458, 0.066, 18.425], [5.865, 6.904, 12.532], [3.846, 6.199, 11.146], [2.066, 8.179, 10.884], [0.559, 6.25, 8.606], [9.084, 4.483, 5.838], [7.202, 4.443, 16.9], [1.488, 8.949, 7.41], [4.808, 3.77, 9.588], [8.576, 0.774, 6.258], [6.12, 1.372, 5.577], [6.996, 5.216, 7.539], [7.029, 0.372, 6.513], [2.37, 6.604, 10.747], [2.605, 8.134, 6.524], [6.599, 0.377, 8.137], [6.583, 7.89, 6.067], [0.659, 0.543, 19.67], [3.196, 8.949, 19.958], [6.712, 5.475, 23.494], [1.793, 0.227, 21.688], [10.055, 4.302, 16.401], [2.904, 8.974, 21.97], [2.386, 1.86, 14.027], [9.57, 3.725, 21.49], [10.167, 5.506, 14.827], [4.791, 6.369, 17.127], [1.422, 3.675, 16.275], [9.273, 3.718, 19.418], [4.27, 1.977, 23.458], [8.136, 7.181, 18.598], [0.318, 0.223, 23.075], [4.323, 0.227, 21.494], [9.518, 1.976, 23.45], [2.907, 1.976, 21.979], [8.154, 5.474, 21.966], [9.517, 5.479, 23.446], [6.714, 8.97, 23.495], [0.306, 2.39, 19.173], [1.461, 1.975, 23.502], [5.569, 0.221, 23.079], [4.32, 3.724, 21.495], [9.948, 7.767, 17.902], [8.462, 0.087, 15.375], [7.039, 3.722, 21.687], [5.165, 8.325, 19.724], [5.567, 7.222, 23.073], [10.638, 4.836, 18.284], [5.568, 3.723, 23.08], [8.156, 1.974, 21.972], [2.739, 5.511, 19.872], [6.066, 6.867, 18.711], [1.79, 3.725, 21.689], [9.732, 8.091, 14.907], [7.573, 8.854, 19.832], [9.568, 7.223, 21.483], [7.04, 0.223, 21.685], [7.98, 5.878, 16.961], [8.383, 3.521, 17.606], [7.455, 0.334, 18.93], [0.315, 3.724, 23.078], [6.346, 10.079, 15.99], [2.904, 5.476, 21.972], [1.46, 5.477, 23.496], [9.572, 0.228, 21.488], [8.359, 5.516, 19.8], [4.318, 7.222, 21.488], [6.713, 1.971, 23.499], [3.45, -0.088, 18.182], [8.089, 2.017, 19.865], [1.474, 9.785, 18.377], [1.349, 1.682, 15.626], [2.652, 1.401, 19.683], [9.869, 2.475, 15.457], [4.031, 8.089, 17.944], [4.415, 10.172, 16.363], [0.315, 7.224, 23.07], [7.566, 8.892, 17.211], [1.787, 7.225, 21.678], [4.27, 8.972, 23.445], [8.154, 8.973, 21.964], [7.947, 2.006, 14.828], [5.408, 10.201, 19.007], [7.038, 7.224, 21.677], [1.462, 8.971, 23.495], [9.613, 9.424, 16.694], [9.519, 8.975, 23.44], [4.268, 5.477, 23.45], [2.714, 1.535, 17.1], [2.077, 2.739, 11.919], [8.844, 9.662, 13.1], [8.127, 2.532, 12.908], [2.39, 3.607, 18.595], [4.568, 2.731, 15.506], [1.733, 7.212, 18.806], [6.906, 1.126, 17.222], [7.708, 6.478, 14.268], [4.381, 10.393, 13.272], [2.975, 5.73, 17.135], [6.166, 1.09, 14.539], [7.278, 3.794, 15.414], [1.86, 8.538, 14.683], [2.591, 5.238, 14.623]]}, "run_times": ["melt and quench of 2 cells with the learned potential PET-MAD, 64 runs (158 atoms): 2,806 to 4,915 s each on 4 vCPUs (AMD EPYC, Intel Xeon).", "r²SCAN relaxation, 125 runs (158 atoms): 82 to 870 s each on 16 vCPUs (AMD EPYC, Intel Xeon).", "HSE06 single point, 4 runs (158 atoms): 416 to 994 s each on 16 vCPUs (AMD EPYC, Intel Xeon)."]}